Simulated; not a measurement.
{"material": "amorphous SiO₂/largely crystalline HfO₂ with an oxide layer of Ti, at 10.9×10¹⁴ cations/cm²", "family": "thinner and thicker dipole layers between amorphous silica and largely crystalline hafnia", "design": {"dopant": "Ti", "codopant": null, "share": 50, "cations": 12}, "added_cations_1e14_per_cm2": {"Ti": 10.88}, "method": "Learned potentials made this structure. NEP89 quenched the two films, and PET-MAD relaxed them, and then, with every mass set to 25 u, melted the middle of the stack at 5000 K, held it at 3200 K for 4.5 ps, cooled it to 1400 K in 9 ps and then to 100 K, and relaxed it. r²SCAN at 500 eV (PAW, Γ point, dipole correction) then relaxed it for up to 12 steps, towards 0.12 eV/Å. Atoms tagged 0 stayed where the potentials put them, and those tagged 2 moved as one body. The undoped stacks' and crystalline oxides' values were calculated beforehand in the DFT code, with the same PAW files. A threshold shift is the vacuum step of a blank, which is the same stack with a layer of HfO₂, less this stack's. The blank's layer has as many cations as this one. What HSE06 adds to the blank is taken from a blank with eight. No cell was tested for whether bonds still join the silica to the hafnia.", "check_against_measurements": "At this dose the method failed its check. With La, Al and Y, mean shifts from the blank were 0.37 V off, where predicting no shift gives 0.29, though the three came out in the measured order. From the stack with no layer, which wasn't the check's zero, they were 0.20 V off. The measured values were interpolated or scaled from other doses, and the other elements and quantities are unchecked at this one. Measured with Ti alone, in other stacks: about +0.25 V for 1 nm of its oxide (Maeng et al., Applied Physics Letters 96, 082905, 2010).", "limits": "There is no silicon channel, gate metal or fixed charge, and the layer was put at the interface by hand. The potentials have no explicit long-range electrostatics. PET-MAD's energies favour large dipoles more than r²SCAN's do, so it probably exaggerates differences between layers. The slab's free faces can set its gap. The melt's height is fixed by an assumed volume for each oxide, which the added thickness mostly repeats.", "note": "This is one small glass. Its step scatters from glass to glass by 0.6 to 1.2 V, depending on the layer, so only the mean of many is a prediction. A state's shares are as the DFT code divides it among the atoms, and another division would give other shares.", "zero_of_the_shifts": "The blank only adds HfO₂ to HfO₂, which should shift nothing, yet its vacuum step lies 0.41 ± 0.05 V from that of the stack with no layer, for an unknown cause. So the zero of these shifts is unsure by about that much, and those from the blank were mostly more negative than the measured ones. This layer's mean shift is negative from the blank and positive from the stack with no layer, so the calculation doesn't show which way it moves a threshold.", "threshold_shift_of_all_cells_V": {"mean": -0.198, "standard_error": 0.073, "cells": 126, "mean_from_the_stack_with_no_layer": 0.211}, "r2SCAN": {"vacuum_step_hafnia_less_silica_eV": -0.289, "slab_gap_eV": 3.198, "highest_filled_state_shares": {"O": 0.95, "Si": 0.0, "Hf": 0.03, "Ti": 0.01}, "lowest_empty_state_shares": {"O": 0.19, "Si": 0.0, "Hf": 0.01, "Ti": 0.8}, "threshold_shift_V": -1.319, "largest_force_left_eV_per_angstrom": 0.09, "dopants": {"Ti": {"effective_coordination_number": 4.49, "oxygen_bond_angstrom": 1.883, "share_of_its_oxygens_on_Si": 0.37, "share_of_its_oxygens_on_Hf": 0.34}}, "Si_O_Si_bridges": 40, "oxygens_on_one_Si": 15, "O_O_bonds": 0}, "structure_from_the_learned_potentials": {"cell_angstrom": [10.5, 10.5, 31.0], "elements": "O Si O O O O Si O O O Si O O O Si O O Si O Si O Si O O O Si O Si Si O Si Si O O O O Si O O O O O Si O O O O O Si Si Si Si O O O O O O O O Si O O Si Si Si O O Si O Si O Hf O O O Hf Hf Hf O O O Hf Hf O O O Hf Hf O O Hf O O O O Hf O O Hf Hf Hf O O O O O O Hf O Hf O O O O O Hf O Hf Hf O Hf O Hf O O O O O O Hf O Hf O O O O O Hf Hf O O O O O O Ti Ti Ti Ti O O Ti O O O O Ti O Ti Ti O O Ti O O O O O O O O O O O Ti O Ti Ti O", "tags": "101011110110010110111010100010111101110000100001001010100100000101101100222222211122122112121111122112221122211121212121212121212211221212111211111111111111111111111111111111111111", "positions_angstrom": [[4.424, 6.498, 15.165], [9.276, 6.598, 9.202], [1.265, 10.12, 10.29], [2.996, 5.014, 5.485], [8.317, 3.238, 10.674], [7.202, 10.123, 14.318], [9.882, 2.558, 16.574], [0.347, 10.114, 12.617], [1.563, 6.036, 7.216], [8.714, 5.952, 10.625], [0.228, 0.436, 11.263], [9.256, 2.443, 7.769], [2.486, 1.594, 9.209], [6.802, 9.237, 16.964], [8.118, 1.306, 7.658], [9.326, 0.658, 10.524], [5.22, 5.187, 10.274], [5.619, 5.34, 8.756], [3.45, 0.81, 11.478], [2.741, 0.224, 10.215], [7.25, 2.153, 14.557], [3.418, 9.474, 7.739], [1.92, 5.798, 18.076], [8.483, 7.932, 8.683], [5.211, 0.856, 13.314], [4.455, 5.193, 6.188], [5.246, 6.572, 5.825], [1.819, 4.564, 6.552], [3.668, 7.96, 15.109], [4.248, 5.209, 7.845], [4.094, 1.77, 12.637], [1.509, 2.973, 10.239], [3.145, 2.057, 17.785], [1.189, 4.923, 13.672], [0.328, 7.123, 9.148], [2.678, 8.27, 13.89], [6.546, 9.029, 15.336], [9.313, 4.437, 12.807], [0.644, 3.569, 9.056], [4.739, 2.2, 7.902], [10.146, 8.079, 6.774], [4.772, 8.794, 7.163], [8.299, 4.643, 11.57], [6.522, 4.073, 8.237], [7.016, 1.912, 6.624], [3.622, 9.763, 9.341], [6.17, 6.789, 8.283], [7.334, 1.175, 11.984], [5.922, 2.996, 7.146], [5.887, 7.631, 6.91], [8.008, 1.625, 10.58], [8.675, 8.676, 7.258], [2.032, 0.376, 16.213], [8.685, 10.321, 7.307], [0.859, 1.964, 11.289], [0.257, 4.085, 6.449], [2.465, 3.141, 7.073], [6.803, 4.82, 12.204], [2.119, 8.528, 7.592], [7.323, 1.287, 9.073], [10.026, 3.853, 7.902], [3.101, 0.407, 7.006], [5.366, 3.873, 5.886], [5.237, 4.627, 11.805], [0.922, 7.451, 7.655], [6.802, 0.991, 13.538], [2.295, 4.135, 10.948], [9.201, 5.213, 8.303], [10.173, 4.583, 14.196], [10.154, 3.244, 15.108], [3.167, 1.871, 7.754], [7.318, 8.254, 6.42], [9.676, 2.444, 23.986], [8.321, 9.448, 25.446], [3.07, 5.944, 25.456], [8.32, 5.944, 25.448], [9.689, 5.943, 23.979], [7.019, 4.192, 25.085], [9.688, 9.446, 23.977], [9.368, 6.087, 21.705], [1.604, 7.038, 11.915], [6.835, 9.418, 21.691], [1.774, 7.694, 25.086], [7.026, 7.695, 25.077], [1.613, 5.772, 21.376], [8.262, 0.708, 23.496], [5.871, 2.446, 25.514], [0.203, 2.416, 20.128], [8.009, 7.77, 21.335], [3.012, 4.187, 23.505], [9.424, 5.948, 18.208], [1.766, 0.696, 25.093], [9.563, 5.757, 15.159], [4.776, 2.198, 15.628], [6.83, 6.001, 21.548], [3.944, 7.626, 20.128], [5.307, 9.483, 20.203], [0.618, 2.444, 25.515], [5.541, 4.192, 23.701], [5.502, 2.329, 19.765], [2.93, 4.089, 21.383], [4.436, 5.945, 23.983], [0.293, 4.192, 23.703], [5.881, 5.95, 25.506], [4.433, 4.173, 19.942], [9.394, 2.442, 21.842], [3.025, 7.697, 23.502], [5.54, 0.698, 23.701], [4.424, 2.446, 23.992], [1.6, 9.443, 21.547], [2.803, 0.746, 21.457], [4.148, 9.548, 21.862], [5.882, 9.443, 25.507], [1.595, 2.433, 21.652], [5.551, 7.696, 23.689], [3.606, 9.393, 18.438], [7.019, 0.697, 25.085], [6.959, 2.613, 21.168], [4.436, 9.446, 23.985], [0.151, 9.51, 20.068], [3.062, 2.447, 25.474], [2.528, 7.588, 21.497], [8.263, 4.186, 23.497], [8.154, 4.341, 21.328], [0.629, 5.948, 25.51], [1.532, 0.75, 19.748], [3.07, 9.448, 25.457], [4.161, 2.41, 21.866], [0.292, 0.699, 23.702], [3.011, 0.708, 23.507], [5.368, 6.024, 20.139], [9.784, 7.547, 13.172], [1.768, 4.192, 25.092], [8.313, 2.446, 25.465], [8.999, 8.329, 19.545], [0.303, 7.695, 23.693], [7.032, 4.722, 19.369], [8.276, 7.697, 23.492], [8.001, 0.713, 21.338], [0.512, 5.691, 19.556], [9.412, 9.43, 21.818], [0.628, 9.442, 25.509], [4.132, 5.875, 21.867], [7.059, 6.542, 17.344], [8.462, 3.172, 17.107], [6.602, 0.496, 19.841], [6.442, 2.695, 16.187], [8.012, 4.927, 17.8], [5.207, 5.72, 16.58], [2.274, 5.471, 12.331], [4.929, 8.998, 15.153], [6.595, 4.517, 16.199], [2.444, 3.854, 17.657], [9.764, 0.943, 16.27], [2.768, 7.933, 16.483], [0.421, 2.79, 17.816], [1.286, 7.678, 19.705], [9.217, 7.529, 14.903], [4.108, 5.468, 12.594], [0.917, 8.394, 13.139], [2.535, 0.332, 18.136], [4.602, 6.665, 18.104], [4.103, 4.449, 17.17], [2.996, 1.966, 15.548], [4.11, 0.803, 19.888], [2.118, 3.484, 15.913], [9.466, 0.739, 19.899], [9.628, 4.123, 19.951], [7.38, 7.699, 14.886], [1.719, 3.891, 19.631], [9.281, 8.483, 16.737], [0.354, 8.741, 14.95], [4.812, 3.051, 11.918], [2.913, 2.054, 13.687], [6.105, 2.297, 17.925], [0.237, 9.927, 16.365], [6.531, 7.835, 19.68], [2.956, 7.51, 18.218], [7.904, 8.076, 17.909], [0.834, 9.681, 18.062]]}, "structure_after_r2SCAN": {"cell_angstrom": [10.5, 10.5, 31.0], "elements": "O Si O O O O Si O O O Si O O O Si O O Si O Si O Si O O O Si O Si Si O Si Si O O O O Si O O O O O Si O O O O O Si Si Si Si O O O O O O O O Si O O Si Si Si O O Si O Si O Hf O O O Hf Hf Hf O O O Hf Hf O O O Hf Hf O O Hf O O O O Hf O O Hf Hf Hf O O O O O O Hf O Hf O O O O O Hf O Hf Hf O Hf O Hf O O O O O O Hf O Hf O O O O O Hf Hf O O O O O O Ti Ti Ti Ti O O Ti O O O O Ti O Ti Ti O O Ti O O O O O O O O O O O Ti O Ti Ti O", "tags": "101011110110010110111010100010111101110000100001001010100100000101101100222222211122122112121111122112221122211121212121212121212211221212111211111111111111111111111111111111111111", "positions_angstrom": [[4.552, 6.77, 14.94], [9.276, 6.598, 9.202], [1.294, 10.161, 10.371], [2.996, 5.014, 5.485], [8.379, 3.302, 10.603], [7.448, 10.328, 14.199], [9.942, 2.722, 16.446], [0.362, 10.3, 12.682], [1.563, 6.036, 7.216], [8.718, 5.995, 10.619], [0.263, 0.553, 11.297], [9.256, 2.443, 7.769], [2.486, 1.594, 9.209], [7.097, 9.44, 16.819], [8.118, 1.306, 7.658], [9.392, 0.757, 10.491], [5.258, 5.238, 10.277], [5.619, 5.34, 8.756], [3.552, 0.813, 11.456], [2.776, 0.238, 10.235], [7.317, 2.367, 14.424], [3.418, 9.474, 7.739], [2.009, 6.238, 17.894], [8.483, 7.932, 8.683], [5.285, 0.963, 13.33], [4.455, 5.193, 6.188], [5.246, 6.572, 5.825], [1.819, 4.564, 6.552], [3.9, 8.276, 14.898], [4.248, 5.209, 7.845], [4.17, 1.827, 12.585], [1.568, 3.027, 10.214], [3.212, 2.457, 17.564], [1.267, 5.012, 13.487], [0.328, 7.123, 9.148], [2.971, 8.676, 13.652], [6.836, 9.218, 15.212], [9.374, 4.504, 12.753], [0.644, 3.569, 9.056], [4.739, 2.2, 7.902], [10.146, 8.079, 6.774], [4.772, 8.794, 7.163], [8.338, 4.672, 11.544], [6.522, 4.073, 8.237], [7.016, 1.912, 6.624], [3.622, 9.763, 9.341], [6.17, 6.789, 8.283], [7.349, 1.278, 11.91], [5.922, 2.996, 7.146], [5.887, 7.631, 6.91], [8.05, 1.692, 10.534], [8.675, 8.676, 7.258], [2.153, 0.711, 16.019], [8.685, 10.321, 7.307], [0.928, 2.06, 11.299], [0.257, 4.085, 6.449], [2.465, 3.141, 7.073], [6.858, 4.818, 12.193], [2.119, 8.528, 7.592], [7.323, 1.287, 9.073], [10.026, 3.853, 7.902], [3.101, 0.407, 7.006], [5.366, 3.873, 5.886], [5.302, 4.624, 11.785], [0.922, 7.451, 7.655], [6.885, 1.152, 13.474], [2.418, 4.205, 10.799], [9.201, 5.213, 8.303], [10.29, 4.681, 14.092], [10.282, 3.32, 14.961], [3.167, 1.871, 7.754], [7.318, 8.254, 6.42], [9.799, 2.859, 23.741], [8.444, 9.863, 25.202], [3.194, 6.359, 25.212], [8.444, 6.358, 25.203], [9.812, 6.358, 23.735], [7.142, 4.606, 24.841], [9.812, 9.86, 23.733], [9.523, 6.482, 21.401], [1.878, 7.176, 11.847], [6.964, 9.806, 21.437], [1.897, 8.109, 24.842], [7.149, 8.11, 24.833], [1.736, 6.165, 21.16], [8.386, 1.123, 23.252], [5.994, 2.861, 25.27], [0.313, 2.8, 19.861], [8.123, 8.152, 21.113], [3.136, 4.601, 23.261], [9.408, 6.458, 18.064], [1.889, 1.111, 24.849], [9.763, 5.87, 15.086], [4.816, 2.628, 15.398], [6.962, 6.369, 21.312], [4.057, 8.024, 19.87], [5.456, 9.872, 19.945], [0.742, 2.859, 25.271], [5.665, 4.607, 23.457], [5.598, 2.735, 19.598], [3.028, 4.491, 21.146], [4.56, 6.359, 23.739], [0.416, 4.607, 23.458], [6.004, 6.364, 25.261], [4.508, 4.576, 19.707], [9.523, 2.869, 21.586], [3.148, 8.111, 23.257], [5.664, 1.113, 23.457], [4.547, 2.86, 23.748], [1.734, 9.855, 21.358], [2.931, 1.14, 21.216], [4.288, 9.942, 21.603], [6.005, 9.858, 25.263], [1.728, 2.833, 21.388], [5.674, 8.111, 23.445], [3.768, 9.794, 18.194], [7.142, 1.112, 24.84], [7.072, 3.005, 20.989], [4.559, 9.861, 23.741], [0.292, 9.914, 19.89], [3.185, 2.862, 25.23], [2.661, 7.993, 21.265], [8.386, 4.6, 23.253], [8.267, 4.712, 21.084], [0.752, 6.363, 25.266], [1.639, 1.112, 19.531], [3.193, 9.862, 25.213], [4.296, 2.813, 21.613], [0.416, 1.114, 23.458], [3.134, 1.123, 23.262], [5.479, 6.413, 19.906], [10.056, 7.654, 13.039], [1.891, 4.606, 24.848], [8.436, 2.861, 25.221], [9.146, 8.726, 19.354], [0.426, 8.11, 23.448], [7.1, 5.01, 19.161], [8.399, 8.111, 23.248], [8.124, 1.113, 21.108], [0.583, 6.114, 19.403], [9.538, 9.836, 21.595], [0.752, 9.856, 25.264], [4.254, 6.301, 21.622], [7.142, 6.784, 17.176], [8.55, 3.434, 16.927], [6.712, 0.922, 19.638], [6.499, 3.01, 16.009], [8.114, 5.212, 17.63], [5.347, 6.045, 16.38], [2.396, 5.546, 12.204], [5.225, 9.207, 15.025], [6.729, 4.819, 15.992], [2.563, 4.268, 17.467], [9.835, 1.102, 16.174], [2.969, 8.305, 16.248], [0.492, 3.002, 17.656], [1.381, 8.08, 19.544], [9.502, 7.664, 14.765], [4.193, 5.432, 12.612], [1.154, 8.596, 13.035], [2.664, 0.702, 17.922], [4.724, 7.038, 17.869], [4.224, 4.803, 17.002], [3.046, 2.355, 15.396], [4.216, 1.2, 19.637], [2.197, 3.912, 15.736], [9.578, 1.123, 19.676], [9.688, 4.504, 19.625], [7.673, 7.895, 14.734], [1.783, 4.318, 19.394], [9.535, 8.716, 16.53], [0.668, 8.809, 14.834], [4.908, 3.046, 11.789], [2.95, 2.238, 13.533], [6.14, 2.637, 17.726], [0.402, 10.139, 16.182], [6.672, 8.178, 19.467], [3.08, 7.894, 17.993], [8.183, 8.243, 17.759], [1.018, 9.975, 17.863]]}, "run_times": ["melt and quench of 2 cells with the learned potential PET-MAD, 64 runs (180 atoms): 2,387 to 5,662 s each on 4 vCPUs (AMD EPYC, Intel Xeon).", "r²SCAN relaxation, 128 runs (180 atoms): 97 to 650 s each on 16 vCPUs (AMD EPYC, Intel Xeon).", "HSE06 single point, 4 runs (180 atoms): 464 to 600 s each on 16 vCPUs (AMD EPYC)."]}